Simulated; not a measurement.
{"material": "amorphous BeO on GaN", "family": "amorphous insulators on GaN and silicon carbide", "design": {"channel": "GaN", "host": "Be", "guest": null, "share": 0.4, "nitrogen": 0}, "what": "one cell of amorphous BeO", "formula": "Be76O76", "method": "Quenched from the melt with the learned potential PET-MAD, which also gave the vibrations, and relaxed with its cell in r²SCAN (our DFT code). The gap with vibrations is from one snapshot, so its difference from the gap at rest is noisy. A gap is at Γ. It passes over one filled level for every 20 anions, and up to as many empty ones that are spread over fewer than ten atoms. The optical permittivity is from r²SCAN in VASP.", "check_against_measurements": {"summary": "Barriers for holes were compared with 18 photoemission values from three groups, mostly of simple oxides on GaN. A change of insulator within one group's values was 0.63 eV off, against 1.03 eV for predicting no change, but among the metal oxides alone it was hardly better than predicting no change. Barriers for electrons failed the same check (1.6 eV off, no better than no change), and oxynitrides, the interface's own dipole and the other properties are unchecked.", "properties": {"barrier for holes": {"bar": "missed, with an error in a change of 0.63 eV, where 0.5 was allowed and predicting no change gives 1.03", "least_change_taken_as_resolved": "0.65 eV"}}, "failed": {"barrier for electrons": "an error in a change of 1.63 eV, against a bar of 0.50 and 1.60 for predicting no change"}}, "known_limit": "Against 12 measured cases on GaN and SiC, ten of this method's conduction edges were within about 0.8 eV, as often high as low. MgO's was about 3 eV too low, and that of an oxide of Al and Ti 1.5 eV too high. So a change in the barrier for electrons between insulators was no better than predicting none.", "caveats": ["By our own rule, a cell is partly crystallised if its cations' strongest Bragg peak is over half a perfect crystal's. Glassy ones have 0.15 to 0.4 of it, and some lie between.", "The hybrid's gaps of these glasses can miss those of real films by about 2 eV either way. Silica's is 9.9 eV against a measured 8.9 (Afanas'ev and Stesmans, 2000), and MgO's barriers on GaN are 2.3 eV for holes and 0.1 for electrons, against a measured 1.2 and 2.8 (Supardan and colleagues, 2019)."], "quench_ps": 14.7, "partly_crystallised": false, "density_g_cm3": 2.3, "optical_permittivity_zz": 2.59, "gap_ev": {"r2scan": 5.5, "hse06": 6.653, "dielectric_dependent_pbe0": 8.751, "dielectric_dependent_pbe0_with_vibrations": 8.182}, "cations": {"Be": {"anions_around": 3.566, "median_bond_angstrom": 1.599}}, "largest_force_left_ev_angstrom": 0.046, "structure_from_learned_potential": {"lattice_angstrom": [[11.136, 0.0, 0.0], [0.0, 11.136, 0.0], [0.0, 0.0, 11.136]], "sites_fractional": [["Be", 0.9335, 0.2665, 0.9934], ["Be", 0.5069, 0.4611, 0.2334], ["O", 0.3837, 0.4015, 0.1737], ["O", 0.4658, 0.7131, 0.7566], ["O", 0.7454, 0.7021, 0.5358], ["O", 0.3804, 0.7281, 0.3695], ["O", 0.368, 0.2621, 0.7181], ["O", 0.1747, 0.7843, 0.1038], ["Be", 0.4039, 0.9758, 0.5085], ["O", 0.9803, 0.2451, 0.7558], ["Be", 0.8746, 0.6499, 0.5342], ["O", 0.1333, 0.9441, 0.9403], ["O", 0.5918, 0.2588, 0.6484], ["O", 0.675, 0.092, 0.4821], ["O", 0.6176, 0.3827, 0.2101], ["Be", 0.7645, 0.5723, 0.9991], ["Be", 0.5059, 0.0567, 0.1702], ["O", 0.4211, 0.8479, 0.1718], ["Be", 0.9482, 0.932, 0.2195], ["O", 0.9716, 0.7363, 0.5109], ["Be", 0.1689, 0.8896, 0.2021], ["Be", 0.4897, 0.8356, 0.6784], ["Be", 0.6465, 0.6058, 0.5115], ["Be", 0.8309, 0.7326, 0.1661], ["Be", 0.4282, 0.5915, 0.7093], ["O", 0.1388, 0.101, 0.3947], ["Be", 0.478, 0.6328, 0.3265], ["O", 0.5894, 0.4952, 0.5719], ["Be", 0.4655, 0.7922, 0.8716], ["Be", 0.8864, 0.1466, 0.2968], ["Be", 0.6907, 0.8969, 0.2447], ["O", 0.434, 0.4907, 0.3671], ["Be", 0.135, 0.4095, 0.4845], ["O", 0.1881, 0.4222, 0.3532], ["O", 0.34, 0.8573, 0.932], ["O", 0.3688, 0.4915, 0.784], ["Be", 0.8279, 0.4228, 0.4492], ["O", 0.6254, 0.0207, 0.2366], ["Be", 0.0349, 0.3719, 0.8243], ["Be", 0.1032, 0.0027, 0.6685], ["Be", 0.571, 0.2612, 0.1662], ["Be", 0.0244, 0.1999, 0.4303], ["Be", 0.2409, 0.6053, 0.5655], ["O", 0.1769, 0.8848, 0.7361], ["O", 0.8956, 0.1375, 0.442], ["O", 0.0953, 0.6667, 0.3224], ["O", 0.1613, 0.1332, 0.6498], ["Be", 0.0371, 0.7409, 0.0751], ["O", 0.0078, 0.2435, 0.2825], ["O", 0.6956, 0.8701, 0.384], ["Be", 0.7602, 0.3866, 0.8493], ["O", 0.2171, 0.2343, 0.2013], ["Be", 0.8369, 0.5629, 0.2513], ["Be", 0.0485, 0.6385, 0.858], ["O", 0.7405, 0.3279, 0.4887], ["Be", 0.7424, 0.2076, 0.4233], ["Be", 0.0752, 0.0387, 0.0286], ["Be", 0.653, 0.9005, 0.7542], ["O", 0.8493, 0.9298, 0.5702], ["Be", 0.603, 0.9918, 0.3887], ["Be", 0.7444, 0.3108, 0.0184], ["O", 0.384, 0.5983, 0.5713], ["O", 0.781, 0.8978, 0.8031], ["O", 0.8775, 0.5119, 0.5411], ["Be", 0.9396, 0.3599, 0.2169], ["Be", 0.3017, 0.3726, 0.7531], ["O", 0.8444, 0.4348, 0.3073], ["Be", 0.7322, 0.1067, 0.1892], ["O", 0.4987, 0.0228, 0.0327], ["O", 0.3345, 0.0502, 0.7976], ["Be", 0.3119, 0.4674, 0.2919], ["O", 0.715, 0.4489, 0.9593], ["O", 0.7078, 0.8036, 0.1471], ["O", 0.8523, 0.3186, 0.1134], ["Be", 0.5745, 0.1283, 0.9789], ["O", 0.809, 0.2618, 0.8959], ["Be", 0.8351, 0.2403, 0.7493], ["O", 0.218, 0.7314, 0.5193], ["Be", 0.388, 0.8617, 0.311], ["Be", 0.9808, 0.736, 0.3687], ["Be", 0.7499, 0.3462, 0.2342], ["Be", 0.2206, 0.8526, 0.9948], ["Be", 0.4825, 0.7296, 0.125], ["O", 0.6183, 0.876, 0.6232], ["Be", 0.2866, 0.5704, 0.8647], ["Be", 0.9959, 0.1267, 0.8347], ["O", 0.4594, 0.1854, 0.1967], ["O", 0.1718, 0.61, 0.798], ["O", 0.3123, 0.594, 0.9968], ["Be", 0.8527, 0.9819, 0.7129], ["O", 0.7899, 0.1197, 0.6753], ["O", 0.5317, 0.7721, 0.9991], ["O", 0.0194, 0.3762, 0.9615], ["O", 0.9807, 0.5034, 0.7645], ["Be", 0.9684, 0.8734, 0.5074], ["Be", 0.2115, 0.7392, 0.3729], ["Be", 0.3653, 0.7381, 0.5102], ["O", 0.1541, 0.5076, 0.575], ["Be", 0.4689, 0.5064, 0.502], ["Be", 0.363, 0.5357, 0.1143], ["Be", 0.0927, 0.2595, 0.6613], ["O", 0.2506, 0.5707, 0.2009], ["O", 0.051, 0.4448, 0.1852], ["Be", 0.5001, 0.2381, 0.7461], ["O", 0.7543, 0.2134, 0.2846], ["Be", 0.8182, 0.0619, 0.5309], ["O", 0.0675, 0.6135, 0.0166], ["Be", 0.1193, 0.5059, 0.7118], ["Be", 0.2079, 0.6375, 0.08], ["Be", 0.8404, 0.7844, 0.8623], ["Be", 0.7196, 0.7279, 0.383], ["O", 0.3793, 0.8591, 0.5868], ["Be", 0.1295, 0.333, 0.25], ["O", 0.9805, 0.7653, 0.8513], ["O", 0.6073, 0.6413, 0.3828], ["Be", 0.1164, 0.9545, 0.4005], ["O", 0.541, 0.155, 0.851], ["Be", 0.1362, 0.1314, 0.2506], ["O", 0.1049, 0.0123, 0.167], ["O", 0.9894, 0.004, 0.7615], ["Be", 0.129, 0.5427, 0.2699], ["O", 0.3443, 0.0898, 0.5495], ["O", 0.9923, 0.8917, 0.3524], ["O", 0.7546, 0.6994, 0.9332], ["O", 0.657, 0.1975, 0.0706], ["O", 0.5257, 0.9141, 0.8109], ["Be", 0.6696, 0.7698, 0.0181], ["O", 0.0675, 0.297, 0.5226], ["Be", 0.0361, 0.4783, 0.0486], ["O", 0.104, 0.9327, 0.5425], ["Be", 0.883, 0.469, 0.6723], ["O", 0.9419, 0.816, 0.1328], ["Be", 0.2153, 0.1128, 0.5155], ["O", 0.2246, 0.8799, 0.3275], ["Be", 0.6645, 0.371, 0.6025], ["O", 0.1605, 0.3665, 0.7505], ["Be", 0.2642, 0.9415, 0.8335], ["O", 0.7788, 0.3834, 0.7123], ["O", 0.8445, 0.6878, 0.3147], ["Be", 0.7255, 0.8482, 0.5389], ["O", 0.4835, 0.6025, 0.1794], ["Be", 0.6649, 0.1516, 0.6121], ["Be", 0.4463, 0.8936, 0.0386], ["O", 0.4643, 0.9582, 0.387], ["Be", 0.4634, 0.0378, 0.841], ["O", 0.8583, 0.0391, 0.2081], ["O", 0.0007, 0.138, 0.9719], ["O", 0.8272, 0.5929, 0.1202], ["Be", 0.3101, 0.1356, 0.6877], ["Be", 0.0575, 0.884, 0.8248], ["Be", 0.2097, 0.8453, 0.6035], ["Be", 0.3487, 0.265, 0.1845]]}, "structure_after_r2scan": {"lattice_angstrom": [[11.277, -0.027, -0.246], [-0.027, 10.971, -0.139], [-0.246, -0.139, 11.099]], "sites_fractional": [["Be", 0.9268, 0.2648, 0.9924], ["Be", 0.5025, 0.4599, 0.237], ["O", 0.3761, 0.3986, 0.176], ["O", 0.4883, 0.7061, 0.7527], ["O", 0.7566, 0.7076, 0.5361], ["O", 0.3749, 0.7299, 0.3699], ["O", 0.3699, 0.259, 0.7246], ["O", 0.1739, 0.7873, 0.0886], ["Be", 0.4092, 0.9753, 0.5075], ["O", 0.9834, 0.2468, 0.7568], ["Be", 0.8841, 0.6563, 0.5375], ["O", 0.1372, 0.9548, 0.9437], ["O", 0.5932, 0.2645, 0.652], ["O", 0.6714, 0.1001, 0.4798], ["O", 0.6127, 0.3827, 0.2115], ["Be", 0.7619, 0.5728, 0.9993], ["Be", 0.5001, 0.0519, 0.168], ["O", 0.4144, 0.8465, 0.1654], ["Be", 0.9495, 0.9313, 0.2126], ["O", 0.9872, 0.746, 0.5281], ["Be", 0.1586, 0.8841, 0.1942], ["Be", 0.5117, 0.8297, 0.6745], ["Be", 0.6508, 0.6148, 0.5147], ["Be", 0.8371, 0.7333, 0.1637], ["Be", 0.4342, 0.5872, 0.7089], ["O", 0.1371, 0.0999, 0.3946], ["Be", 0.4758, 0.6366, 0.3301], ["O", 0.592, 0.5056, 0.5766], ["Be", 0.4822, 0.7846, 0.868], ["Be", 0.8771, 0.1404, 0.3063], ["Be", 0.7207, 0.918, 0.2446], ["O", 0.4358, 0.4914, 0.369], ["Be", 0.1374, 0.4095, 0.4871], ["O", 0.1905, 0.421, 0.3576], ["O", 0.3421, 0.8455, 0.9168], ["O", 0.3704, 0.4949, 0.7867], ["Be", 0.8271, 0.4257, 0.4508], ["O", 0.6209, 0.0236, 0.2357], ["Be", 0.0384, 0.3722, 0.8288], ["Be", 0.1062, 0.0007, 0.6685], ["Be", 0.561, 0.2626, 0.1597], ["Be", 0.0258, 0.1966, 0.432], ["Be", 0.2447, 0.6061, 0.5643], ["O", 0.1622, 0.8681, 0.7296], ["O", 0.9034, 0.131, 0.4453], ["O", 0.0935, 0.6655, 0.3274], ["O", 0.1662, 0.1313, 0.6526], ["Be", 0.0285, 0.7496, 0.0363], ["O", 0.0037, 0.2385, 0.2833], ["O", 0.7008, 0.8769, 0.3853], ["Be", 0.7557, 0.3865, 0.8469], ["O", 0.2097, 0.2295, 0.2013], ["Be", 0.8404, 0.5629, 0.2539], ["Be", 0.0523, 0.6279, 0.8623], ["O", 0.7317, 0.3378, 0.4867], ["Be", 0.7124, 0.219, 0.4179], ["Be", 0.0705, 0.0398, 0.0302], ["Be", 0.6674, 0.9025, 0.7624], ["O", 0.85, 0.9363, 0.5692], ["Be", 0.6003, 0.9885, 0.3812], ["Be", 0.7403, 0.3097, 0.0144], ["O", 0.3829, 0.5965, 0.5714], ["O", 0.7963, 0.901, 0.8085], ["O", 0.8845, 0.5156, 0.5444], ["Be", 0.9366, 0.3555, 0.2197], ["Be", 0.3045, 0.372, 0.7583], ["O", 0.8439, 0.4345, 0.3097], ["Be", 0.72, 0.1116, 0.1866], ["O", 0.4953, 0.019, 0.0287], ["O", 0.3449, 0.029, 0.778], ["Be", 0.31, 0.4667, 0.2956], ["O", 0.7091, 0.4483, 0.9564], ["O", 0.7176, 0.8089, 0.1519], ["O", 0.8466, 0.3158, 0.1133], ["Be", 0.5704, 0.1227, 0.9767], ["O", 0.8051, 0.2607, 0.8923], ["Be", 0.8392, 0.2434, 0.7498], ["O", 0.2204, 0.7347, 0.5197], ["Be", 0.3877, 0.8611, 0.306], ["Be", 0.984, 0.7377, 0.3679], ["Be", 0.7466, 0.3482, 0.2328], ["Be", 0.2271, 0.8589, 0.9857], ["Be", 0.4755, 0.7246, 0.1222], ["O", 0.6344, 0.8821, 0.6294], ["Be", 0.29, 0.5749, 0.8677], ["Be", 0.9993, 0.1282, 0.8359], ["O", 0.4533, 0.1839, 0.1895], ["O", 0.1751, 0.6164, 0.8021], ["O", 0.3097, 0.5933, 0.0026], ["Be", 0.8589, 0.9828, 0.7126], ["O", 0.7913, 0.1241, 0.675], ["O", 0.5337, 0.7659, 0.0031], ["O", 0.0132, 0.373, 0.9633], ["O", 0.9877, 0.5091, 0.7701], ["Be", 0.9598, 0.8888, 0.4987], ["Be", 0.2144, 0.7396, 0.3695], ["Be", 0.3645, 0.746, 0.5144], ["O", 0.1549, 0.5112, 0.5796], ["Be", 0.471, 0.511, 0.5041], ["Be", 0.3552, 0.5341, 0.1198], ["Be", 0.0969, 0.2586, 0.6642], ["O", 0.2452, 0.5714, 0.204], ["O", 0.0464, 0.4417, 0.1896], ["Be", 0.5026, 0.2376, 0.746], ["O", 0.7522, 0.215, 0.2869], ["Be", 0.8181, 0.0714, 0.5312], ["O", 0.0668, 0.6056, 0.0143], ["Be", 0.1256, 0.5078, 0.7156], ["Be", 0.2024, 0.6399, 0.079], ["Be", 0.846, 0.7895, 0.877], ["Be", 0.7202, 0.7333, 0.3791], ["O", 0.4092, 0.859, 0.585], ["Be", 0.1275, 0.3313, 0.2524], ["O", 0.9886, 0.7688, 0.8817], ["O", 0.6065, 0.6488, 0.3859], ["Be", 0.1134, 0.9535, 0.3973], ["O", 0.5436, 0.1488, 0.8464], ["Be", 0.1255, 0.1309, 0.2526], ["O", 0.0854, 0.0087, 0.1702], ["O", 0.9948, 0.0057, 0.7602], ["Be", 0.1274, 0.5427, 0.271], ["O", 0.3439, 0.09, 0.5447], ["O", 0.9854, 0.8888, 0.351], ["O", 0.7557, 0.7036, 0.9373], ["O", 0.6513, 0.198, 0.0695], ["O", 0.5436, 0.9079, 0.8188], ["Be", 0.671, 0.7713, 0.0255], ["O", 0.0718, 0.2967, 0.5256], ["Be", 0.0326, 0.4759, 0.053], ["O", 0.0918, 0.9386, 0.5385], ["Be", 0.8872, 0.4747, 0.6761], ["O", 0.946, 0.812, 0.1264], ["Be", 0.2151, 0.1113, 0.5157], ["O", 0.2157, 0.8788, 0.3221], ["Be", 0.6641, 0.3794, 0.6051], ["O", 0.1638, 0.368, 0.7577], ["Be", 0.2832, 0.9103, 0.7971], ["O", 0.7834, 0.3908, 0.7127], ["O", 0.8489, 0.6886, 0.3216], ["Be", 0.7309, 0.8548, 0.5392], ["O", 0.4784, 0.6014, 0.1838], ["Be", 0.6651, 0.1546, 0.6142], ["Be", 0.4447, 0.8884, 0.0325], ["O", 0.4632, 0.9605, 0.3821], ["Be", 0.4704, 0.0278, 0.8314], ["O", 0.8392, 0.0246, 0.2155], ["O", 0.9926, 0.1367, 0.9733], ["O", 0.8265, 0.5903, 0.1226], ["Be", 0.3142, 0.1297, 0.6846], ["Be", 0.0627, 0.89, 0.8322], ["Be", 0.1238, 0.8059, 0.5903], ["Be", 0.3403, 0.2603, 0.1841]]}, "run_times": ["r²SCAN and HSE06 on the channel's crystal in our DFT code (4 atoms): 11 s on 16 vCPUs (Intel Xeon).", "melt, quench and vibrations of the glass with PET-MAD, 6 runs (152 atoms): 3,662 to 5,825 s each on 4 vCPUs (AMD EPYC).", "r²SCAN relaxation of the glass in our DFT code, 6 runs (152 atoms): 61 to 230 s each on 16 vCPUs (AMD EPYC, Intel Xeon).", "levels of the glass in our DFT code, once with HSE06 and twice with dielectric-dependent PBE0, 6 runs (152 atoms): 126 to 235 s each on 16 vCPUs (AMD EPYC, Intel Xeon).", "melt and quench of the insulator on the channel with PET-MAD, 10 runs (337 atoms): 764 to 3,295 s each on 16 vCPUs (AMD EPYC, Intel Xeon).", "r²SCAN relaxation of the stack in our DFT code, 10 runs (427 atoms): 246 to 513 s each on 16 vCPUs (AMD EPYC, Intel Xeon)."]}